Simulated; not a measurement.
{"subject": "Diffusion of one Ir adatom on bare GaN(10-10)", "series": ["Adatoms on bare GaN(10-10), in which the adatom changes", "Ir adatoms on bare faces of compounds and semiconductors, in which the substrate changes"], "substrate": "The cell has Ga₄₈N₄₈ and one adatom, in 10.85 × 10.35 Å at 118°, and is 24.6 Å high. The slab was cut from the bulk crystal, with 4 bilayers and a bare, relaxed back. The lowest 2 are held. Its lattice constants are r²SCAN+rVV10's. The clean slab was relaxed in each semilocal method, also from one random shake, which found nothing lower by over 0.02 eV.", "method": {"r²SCAN+rVV10": "Plane-wave PAW in the DFT code, with a cutoff of 570 eV (the middle of a smooth one), 2 × 2 k-points centred on Γ, Gaussian smearing of 0.01 eV extrapolated to zero, and a dipole correction. Spin is collinear, with a free moment. Each site and saddle is converged to 0.03 eV/Å on DFT's own forces, and each saddle's DFT curvature along its path is negative or nearly zero, unless a doubt says otherwise. Forces had an SCF tolerance of 1e-6 eV an atom, which is looser than the default. Each energy had the default, and the program's search for lower electronic states.", "rev-vdW-DF2": "Converged in the same way in the same cell, with a cutoff of 510 eV. Its points began at r²SCAN+rVV10's, and it had no search of its own for other sites or paths.", "PBEsol": "Converged in the same way in the same cell, with a cutoff of 510 eV. Its points began at r²SCAN+rVV10's, and it had no search of its own for other sites or paths.", "HSE06+D3(BJ)": "Single points on r²SCAN+rVV10's structures, at 510 eV, with the search for lower electronic states. D3 has its published weights, under which its coefficients can jump along a path, so the barriers are HSE06's without it. Only each route's highest saddle was repeated.", "search": "The learned potential PET-MAD-S v1.6.0 and then PET-OMat-S v1.0.0, corrected to this case's 102 r²SCAN+rVV10 points, proposed the structures. From 18 unlike places it found 5 sites and traced 11 paths between sites. Exchange with the surface's atoms isn't covered. Every energy here is DFT's, but which sites a saddle joins, and the stability of each point in other directions, rest on that corrected potential. Further rounds let routes stop at minima beneath the surface that lie above the lowest site, but DFT converged no lower route, so the sites and routes are the earlier rounds'.", "left_out": "The energies have no zero-point or thermal part, and no spin–orbit coupling. The cell is neutral, and the surface has no defects but those named."}, "known_errors": ["Against 87 measured barriers on flat faces, mostly of metals, r²SCAN+rVV10's median error is 26% (0.08 eV), more often too high than too low, which misses our mark of 20%. Between cases that share an adatom or a substrate and differ by over 0.1 eV, it has the right order in 169 of 186 pairs, with a mean error of 47% of the mean difference. The measurements have errors too, and those of different laboratories sometimes differ severalfold. Only 9 of them aren't on metals (Ge(001), Si(001), TiO2(110), graphene), and there the median error is 31% (0.09 eV), or 26% in PBEsol.", "Against 26 measured adsorption energies of metal atoms, nearly all on metals, r²SCAN+rVV10's median error is 26% (0.53 eV; always guessing the measured median gives 15%), and it binds too strongly in 21. That misses our mark of 10%.", "A harder search from other starts, begun on another potential, was made for 19 random cases of this sort (4 slower ones, on the less symmetric faces above all, had not ended, and may do worse). It changed 1 of 18 barriers by over 0.03 eV (+0.12 eV), and 3 more had a value in only one of the searches. Rearranged structures are only met by chance, and it met one over 0.1 eV below the usual search's lowest in 4 of those cases. In one its lowest site was 0.1 eV (3%) lower.", "Thicker or wider slabs of this sort weren't tried with an adatom."], "meanings": "An adsorption energy is from the clean slab and the free atom, and is negative where the atom binds. A barrier for hopping is the highest saddle on the lowest route that was found from the adatom's lowest site to a copy of it, less that site's energy. A structure counts as rearranged, and not as a site, if an atom of the slab has left its place, or if the adatom lies over 2 Å below where it would touch the slab from above (by covalent radii).", "doubts": ["Some of these results are doubtful; see the notes after them."], "energies_eV": {"barrier for hopping, in the easiest direction": {"r²SCAN+rVV10": 0.876, "rev-vdW-DF2": 0.842, "PBEsol": 0.844, "HSE06": 0.793}, "barrier for hopping, in any other direction": {"r²SCAN+rVV10": 1.504, "rev-vdW-DF2": 1.726, "PBEsol": 1.777, "HSE06": 1.669}, "adsorption energy": {"r²SCAN+rVV10": -3.779, "rev-vdW-DF2": -3.96, "PBEsol": -4.204, "HSE06+D3(BJ)": -3.557}}, "agreement_between_methods": ["The barrier for hopping spans 0.083 eV among these 4 methods, or 10% of their mean size.", "The adsorption energy spans 0.647 eV among these 4 methods, or 17% of their mean size.", "They agree on the sign of each energy that more than one of them gives."], "rates_per_second": {"about": "At 25, 100, 250 and 400 °C, for crossing one copy of that saddle from the site that its barrier counts from, by transition-state theory with no tunnelling or recrossing. Every method takes r²SCAN+rVV10's prefactors, which treat the adatom alone, on a held slab, as a quantum harmonic oscillator. The prefactors haven't been checked against measurements, and an error of 0.1 eV in a barrier changes a rate 49-fold at 25 °C and 5.6-fold at 400 °C.", "hopping, in the easiest direction": {"prefactor": "4.4e12, 4.4e12, 4.4e12, 4.4e12 (from vibrations of 1.5, 3.6 and 5.2 THz at the site, and 1.2 and 5.4 THz across the saddle)", "r²SCAN+rVV10": "6.9e-3, 6.5e0, 1.6e4, 1.2e6", "rev-vdW-DF2": "2.6e-2, 1.9e1, 3.4e4, 2.2e6", "PBEsol": "2.4e-2, 1.8e1, 3.2e4, 2.1e6", "HSE06": "1.7e-1, 8.6e1, 1.0e5, 5.1e6", "fastest_over_slowest": "25, 13, 6.3, 4.2"}, "hopping, in any other direction": {"prefactor": "3.8e12, 3.7e12, 3.7e12, 3.7e12 (from vibrations of 1.5, 3.6 and 5.2 THz at the site, and 2.4 and 3.2 THz across the saddle)", "r²SCAN+rVV10": "1.4e-13, 1.8e-8, 1.2e-2, 2.0e1", "rev-vdW-DF2": "2.5e-17, 1.8e-11, 8.7e-5, 4.4e-1", "PBEsol": "3.5e-18, 3.7e-12, 2.8e-5, 1.8e-1", "HSE06": "2.3e-16, 1.1e-10, 3.1e-4, 1.2e0", "fastest_over_slowest": "4.1e4, 4.9e3, 4.3e2, 1.1e2"}}, "routes_in_r²SCAN+rVV10": {"barrier for hopping, in the easiest direction": "The route runs along [1-210]. On the corrected potential the route has 1 move, of 3.2 Å, and advances by (-2.8, -1.5) Å.", "barrier for hopping, in any other direction": "The route runs across [1-210]. On the corrected potential the route has 3 moves, of 1.7, 0.2 and 3.4 Å, and advances by (2.5, -4.5) Å. A move of under 0.3 Å is the surface's own rearrangement, such as a dimer's flip."}, "sites_and_saddles_in_r²SCAN+rVV10": {"lowest site": {"nearest_neighbours_A": "1 N at 1.89, 1 Ga at 2.47", "height_over_the_clean_slab's_outermost_atom_A": 1.55, "most_displaced_atom_of_the_slab": "Ga, by 0.41 Å", "adatom's_Bader_charge_e": -0.05, "adatom's_Hirshfeld_moment_muB": 0.9, "cell's_moment_muB": 1.0, "highest_filled_and_lowest_empty_level_at_the_sampled_k_points_from_the_vacuum_eV": {"r²SCAN+rVV10": [-5.25, -3.98], "HSE06+D3(BJ)": [-5.57, -3.24]}, "atoms_around_the_adatom_A": "Ir 0.00 0.00 0.00; N 0.55 -1.01 -1.50; Ga -0.96 1.76 -1.45; Ga -1.23 -1.24 -2.41; Ga 1.71 0.36 -2.41; N -2.08 0.47 -2.49; N 0.74 2.00 -2.49; Ga 1.46 -2.68 -1.70; N -2.22 -2.58 -1.55; N 3.37 0.46 -1.55; N -1.85 3.42 -1.53"}, "saddle of the hop in the easiest direction": {"energy_over_the_lowest_site_eV": 0.876, "nearest_neighbours_A": "1 N at 1.88", "height_over_the_clean_slab's_outermost_atom_A": 1.59, "most_displaced_atom_of_the_slab": "N, by 0.25 Å", "adatom's_Bader_charge_e": -0.12, "adatom's_Hirshfeld_moment_muB": 0.9, "cell's_moment_muB": 1.0, "highest_filled_and_lowest_empty_level_at_the_sampled_k_points_from_the_vacuum_eV": {"r²SCAN+rVV10": [-4.7, -3.81], "HSE06+D3(BJ)": [-5.14, -3.31]}, "adatom's_rough_share_of_the_motion_along_the_path": 0.78, "atoms_around_the_adatom_A": "Ir 0.00 0.00 0.00; N 0.19 -0.36 -1.83; Ga 1.09 -2.01 -1.65; Ga 1.37 1.01 -2.48; Ga -1.60 -0.60 -2.48; Ga -1.34 2.47 -1.67; N 3.02 1.13 -1.61; N -2.60 -1.92 -1.61; N 0.39 2.66 -2.49; N -2.44 1.12 -2.49"}, "saddle of the hop in another direction": {"energy_over_the_lowest_site_eV": 1.504, "nearest_neighbours_A": "2 Ga at 2.49", "height_over_the_clean_slab's_outermost_atom_A": 1.75, "most_displaced_atom_of_the_slab": "Ga, by 0.14 Å", "adatom's_Bader_charge_e": -0.1, "adatom's_Hirshfeld_moment_muB": 2.34, "cell's_moment_muB": 3.0, "highest_filled_and_lowest_empty_level_at_the_sampled_k_points_from_the_vacuum_eV": {"r²SCAN+rVV10": [-5.54, -4.69], "HSE06+D3(BJ)": [-5.73, -4.3]}, "adatom's_rough_share_of_the_motion_along_the_path": 0.94, "atoms_around_the_adatom_A": "Ir 0.00 0.00 0.00; Ga -1.58 -0.41 -1.88; Ga 1.21 1.10 -1.88; N 0.18 -0.33 -2.71; N -2.46 1.21 -1.80; N 0.33 2.72 -1.80; Ga 1.10 -2.03 -2.57; N 0.00 -3.32 -1.75; N 2.79 -1.81 -1.75; Ga -1.36 2.51 -2.57; N -2.62 -1.83 -2.62; N 2.97 1.20 -2.62"}, "other site 1": {"energy_over_the_lowest_site_eV": 0.281, "nearest_neighbours_A": "1 N at 2.06, 1 N at 2.39, 1 Ga at 2.42, 1 Ga at 2.61, 1 Ga at 2.79", "height_over_the_clean_slab's_outermost_atom_A": 1.47, "most_displaced_atom_of_the_slab": "Ga, by 0.29 Å", "adatom's_Bader_charge_e": -0.04, "adatom's_Hirshfeld_moment_muB": 0.88, "cell's_moment_muB": 1.0, "highest_filled_and_lowest_empty_level_at_the_sampled_k_points_from_the_vacuum_eV": {"r²SCAN+rVV10": [-5.03, -3.9]}, "atoms_around_the_adatom_A": "Ir 0.00 0.00 0.00; N 0.81 1.09 -1.55; N -1.85 -0.28 -1.48; Ga 1.78 -0.61 -1.51; Ga -0.90 -1.90 -1.54; Ga -0.85 0.99 -2.47; N 0.77 -1.92 -2.48; Ga 1.99 2.45 -2.22; N -1.74 2.69 -2.40"}}, "clean_surface": {"band_edges_on_a_Γ_centred_2x2_mesh_from_the_vacuum_eV": {"r²SCAN+rVV10": [-5.87, -3.9], "HSE06+D3(BJ)": [-6.27, -3.46]}, "the_same_at_the_k_points_of_the_adatom's_runs,_which_can_miss_the_edges": {"r²SCAN+rVV10": [-5.87, -3.91], "HSE06+D3(BJ)": [-6.27, -3.46]}}, "free_atom": {"moment_muB": {"r²SCAN+rVV10": 3.0, "rev-vdW-DF2": 3.0, "PBEsol": 3.0, "HSE06+D3(BJ)": 3.0}}, "notes_on_the_results": {"doubts": ["In r²SCAN+rVV10, rev-vdW-DF2, PBEsol and HSE06+D3(BJ) the spin differs between a site and its saddle. The barrier assumes that it changes freely, and a crossing of the two states elsewhere on the path could lie higher."]}, "run_times": ["r²SCAN+rVV10 relaxation of a clean slab (96 atoms): 100 s on 16 vCPUs (AMD EPYC).", "search for sites and paths on the learned potential PET-MAD-S v1.6.0 (97 atoms): 308 s on 8 vCPUs (Intel Xeon).", "r²SCAN+rVV10 single points that steer the search in the DFT code, 9 runs (97 atoms): 90 to 1,178 s each on 16 vCPUs (AMD EPYC, AMD EPYC 9755, Intel Xeon).", "search for sites and paths on the learned potential PET-OMat-S v1.0.0, corrected to the DFT points so far, 9 runs (97 atoms): 353 to 1,606 s each on 8 vCPUs (AMD EPYC, Intel Xeon).", "r²SCAN+rVV10 points that settle a minimum, and its search for lower states, in the DFT code, 5 runs (97 atoms): 589 to 912 s each on 16 vCPUs (AMD EPYC, Intel Xeon).", "r²SCAN+rVV10 points that settle a saddle, and its search for lower states, in the DFT code, 9 runs (97 atoms): 528 to 9,902 s each on 16 vCPUs (AMD EPYC, Intel Xeon, Intel Xeon 6975P-C).", "r²SCAN+rVV10 single point of a clean slab, with the search for lower states, in the DFT code (96 atoms): 83 s on 16 vCPUs (AMD EPYC).", "r²SCAN+rVV10 states of a free atom in the DFT code (1 atoms): 242 s on 8 vCPUs (AMD EPYC).", "r²SCAN+rVV10 single point of a clean slab, for its band edges, in the DFT code (96 atoms): 11 s on one H200.", "r²SCAN+rVV10 single points for the adatom's vibrations in the DFT code, 3 runs (97 atoms): 340 to 396 s each on 16 vCPUs (AMD EPYC, Intel Xeon).", "rev-vdW-DF2 relaxation of a clean slab, 2 runs (96 atoms): 28 to 140 s each on 16 vCPUs (AMD EPYC).", "rev-vdW-DF2 single point of a clean slab, with the search for lower states, in the DFT code (96 atoms): 91 s on 16 vCPUs (AMD EPYC).", "rev-vdW-DF2 states of a free atom in the DFT code (1 atoms): 81 s on 8 vCPUs (AMD EPYC).", "rev-vdW-DF2 points that settle a minimum, and its search for lower states, in the DFT code, 2 runs (97 atoms): 297 to 647 s each on 16 vCPUs (AMD EPYC, Intel Xeon).", "rev-vdW-DF2 points that settle a saddle, and its search for lower states, in the DFT code, 2 runs (97 atoms): 264 to 472 s each on 16 vCPUs (AMD EPYC, Intel Xeon).", "PBEsol relaxation of a clean slab, 2 runs (96 atoms): 22 to 100 s each on 16 vCPUs (AMD EPYC).", "PBEsol single point of a clean slab, with the search for lower states, in the DFT code (96 atoms): 62 s on 16 vCPUs (AMD EPYC).", "PBEsol states of a free atom in the DFT code (1 atoms): 33 s on 8 vCPUs (AMD EPYC).", "PBEsol points that settle a minimum, and its search for lower states, in the DFT code, 2 runs (97 atoms): 170 to 387 s each on 16 vCPUs (AMD EPYC, AMD EPYC 9755).", "PBEsol points that settle a saddle, and its search for lower states, in the DFT code, 2 runs (97 atoms): 222 to 434 s each on 16 vCPUs (AMD EPYC 9755, AMD EPYC 9R45).", "HSE06+D3(BJ) single point of a clean slab, with the search for lower states, in the DFT code (96 atoms): 38 s on one H200.", "HSE06+D3(BJ) states of a free atom in the DFT code (1 atoms): 86 s on 8 vCPUs (AMD EPYC).", "HSE06+D3(BJ) single point of a clean slab, for its band edges, in the DFT code (96 atoms): 11 s on one H200.", "HSE06+D3(BJ) single points, with the search for lower states, in the DFT code (97 atoms): 4,060 s on 32 vCPUs (AMD EPYC)."]}